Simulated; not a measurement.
{"material": "amorphous SiO₂/largely crystalline HfO₂ with an oxide layer of P", "family": "dipole layers between amorphous silica and largely crystalline hafnia", "design": {"dopant": "P", "codopant": null, "share": 50}, "added_cations_1e14_per_cm2": {"P": 7.26}, "method": "Learned potentials made this structure. NEP89 quenched the two films, and PET-MAD relaxed them, and then, with every mass set to 25 u, melted the middle of the stack at 5000 K, held it at 3200 K for 4.5 ps, cooled it to 1400 K in 9 ps and then to 100 K, and relaxed it. r²SCAN at 500 eV (PAW, Γ point, dipole correction) then relaxed it for up to 12 steps, towards 0.12 eV/Å. Atoms tagged 0 stayed where the potentials put them, and those tagged 2 moved as one body. The undoped stacks' and crystalline oxides' values were calculated beforehand in the DFT code, with the same PAW files. A threshold shift is the vacuum step of a blank, which is the same stack with a layer of HfO₂, less this stack's. In trials with P alone, no chain of bonds joined the silica to the hafnia in 3 of 16 cells. The shift of such a cell is that of two separate faces with the oxide between them, and not of a bonded gate stack.", "check_against_measurements": "This method missed its check: for six elements, differences between mean shifts were 0.32 V off, where 0.25 was allowed and predicting no change gives 0.44. That supports a large change's direction, and not its size. The other quantities are unchecked. No measured shift was compared for P.", "limits": "There is no silicon channel, gate metal or fixed charge, and the layer was put at the interface by hand. The potentials have no explicit long-range electrostatics. PET-MAD's energies favour large dipoles more than r²SCAN's do, so it probably exaggerates differences between layers. The slab's free faces can set its gap. The melt's height is fixed by an assumed volume for each oxide, which the added thickness mostly repeats.", "note": "This is one small glass. Its step scatters from glass to glass by 0.6 to 1.2 V, depending on the layer, so only the mean of many is a prediction. A state's shares are as the DFT code divides it among the atoms, and another division would give other shares.", "zero_of_the_shifts": "The blank only adds HfO₂ to HfO₂, which should shift nothing, yet its vacuum step lies 0.26 ± 0.05 V from that of the stack with no layer, for an unknown cause. So the zero of these shifts is unsure by about that much, and those from the blank were mostly more negative than the measured ones.", "threshold_shift_of_all_cells_V": {"mean": -0.386, "standard_error": 0.126, "cells": 123, "mean_from_the_stack_with_no_layer": -0.117}, "r2SCAN": {"vacuum_step_hafnia_less_silica_eV": 0.384, "slab_gap_eV": 3.649, "highest_filled_state_shares": {"O": 0.95, "Si": 0.0, "Hf": 0.05, "P": 0.0}, "lowest_empty_state_shares": {"O": 0.65, "Si": 0.28, "Hf": 0.05, "P": 0.02}, "threshold_shift_V": -1.118, "largest_force_left_eV_per_angstrom": 0.1, "dopants": {"P": {"effective_coordination_number": 3.89, "oxygen_bond_angstrom": 1.539, "share_of_its_oxygens_on_Si": 0.28, "share_of_its_oxygens_on_Hf": 0.59}}, "Si_O_Si_bridges": 44, "oxygens_on_one_Si": 9, "O_O_bonds": 0}, "structure_from_the_learned_potentials": {"cell_angstrom": [10.5, 10.5, 31.0], "elements": "O O Si O O O O O O O Si O O O Si Si O O Si Si O O Si Si O O Si O Si Si O Si Si Si Si Si O Si Si O Si O Si O O O O O Si O O O O O O Si O O O O O O O Si O O Si O O O O O O Hf Hf Hf O O O Hf O O O O O Hf O O O Hf Hf Hf O O O Hf O O O O O Hf O O O O O O O Hf O O O O Hf O Hf O O Hf Hf O O O Hf O O O O O Hf O Hf Hf Hf Hf O Hf O O O Hf O Hf O O O O P O P O O O O P O O O O P O P P O O O O P P O O", "tags": "1010001011010010111101101000001110001111111110101111000010000010000101112211222121112211111212222121121221212212111112122111222222211112111222211111111111111111111111111111", "positions_angstrom": [[8.534, 8.718, 10.352], [10.096, 2.97, 6.41], [1.164, 9.639, 11.632], [10.276, 7.886, 8.533], [8.275, 9.634, 7.89], [0.673, 5.413, 7.652], [8.22, 4.555, 10.708], [6.567, 9.819, 5.745], [1.21, 6.336, 10.1], [1.807, 0.222, 12.621], [7.968, 6.648, 6.759], [8.586, 7.163, 12.536], [10.433, 0.871, 7.955], [6.603, 4.826, 8.751], [7.14, 6.513, 12.873], [10.237, 1.318, 6.4], [7.524, 2.6, 12.38], [9.282, 4.81, 16.938], [6.009, 10.172, 12.555], [2.208, 5.576, 11.138], [8.426, 7.992, 5.903], [5.729, 3.691, 10.98], [6.516, 2.261, 11.11], [3.906, 7.888, 8.309], [3.57, 6.459, 11.505], [9.047, 0.356, 5.776], [1.273, 0.52, 8.786], [5.052, 3.951, 6.93], [8.095, 9.594, 6.277], [8.754, 8.41, 8.842], [7.518, 2.183, 9.813], [3.784, 8.093, 11.358], [3.067, 2.723, 9.968], [2.573, 0.771, 6.246], [4.541, 2.48, 7.38], [5.128, 10.182, 6.41], [2.258, 8.485, 11.708], [2.453, 1.665, 12.679], [8.75, 8.674, 11.93], [1.198, 2.607, 12.954], [6.663, 4.936, 10.411], [4.869, 8.986, 12.255], [0.904, 4.078, 13.575], [2.741, 4.265, 10.314], [3.802, 8.033, 17.957], [2.347, 10.496, 7.681], [5.803, 0.856, 11.418], [4.578, 6.407, 8.16], [8.797, 3.172, 10.064], [1.293, 5.214, 12.448], [6.426, 6.263, 11.394], [9.661, 2.324, 11.211], [7.896, 7.128, 8.328], [5.435, 1.147, 7.092], [3.135, 2.264, 6.584], [9.962, 4.317, 7.372], [7.507, 9.559, 12.418], [4.354, 2.448, 8.987], [2.32, 7.533, 8.07], [6.473, 6.124, 6.402], [8.878, 5.3, 6.649], [1.109, 0.936, 5.565], [4.14, 8.444, 9.814], [0.96, 6.769, 8.546], [9.624, 3.639, 8.819], [4.681, 8.892, 7.295], [5.628, 5.337, 7.553], [1.788, 1.978, 9.32], [3.78, 10.468, 5.486], [10.236, 9.199, 12.24], [9.876, 7.178, 17.859], [1.007, 10.095, 10.075], [5.807, 5.663, 23.503], [7.062, 2.161, 25.085], [7.561, 1.126, 15.17], [5.739, 1.975, 21.326], [8.53, 5.665, 23.69], [5.808, 2.161, 23.502], [5.77, 0.412, 25.459], [5.946, 5.894, 21.387], [5.768, 7.418, 25.459], [1.949, 1.592, 19.869], [0.757, 3.143, 17.355], [5.002, 5.834, 19.555], [0.515, 3.913, 25.451], [9.646, 7.413, 23.978], [9.098, 9.095, 19.794], [9.801, 7.14, 21.737], [9.983, 5.367, 19.716], [2.443, 2.069, 18.07], [8.632, 0.368, 20.405], [7.064, 9.16, 25.085], [7.759, 0.783, 18.613], [3.282, 2.164, 23.699], [5.811, 9.158, 23.501], [9.645, 3.913, 23.977], [0.516, 0.412, 25.452], [7.64, 6.31, 18.128], [8.532, 9.162, 23.691], [6.811, 0.082, 21.219], [4.43, 0.499, 21.888], [4.394, 7.416, 23.989], [9.268, 2.376, 16.113], [8.212, 7.411, 25.508], [2.957, 3.913, 25.511], [4.698, 7.425, 21.909], [5.769, 3.915, 25.46], [6.387, 1.524, 16.802], [8.21, 3.913, 25.503], [1.807, 9.162, 25.084], [3.245, 3.699, 18.621], [0.515, 7.413, 25.452], [6.711, 7.671, 20.279], [7.562, 2.536, 21.113], [8.682, 3.774, 20.008], [7.979, 9.431, 15.332], [0.692, 2.144, 21.321], [0.558, 5.657, 23.495], [7.725, 5.407, 20.845], [1.808, 5.661, 25.083], [7.064, 5.663, 25.084], [2.172, 6.241, 20.42], [5.422, 9.404, 18.99], [9.829, 2.109, 19.811], [9.645, 0.414, 23.978], [3.28, 9.166, 23.699], [2.956, 0.414, 25.514], [3.281, 5.665, 23.697], [0.555, 2.161, 23.497], [8.211, 0.412, 25.506], [4.396, 0.414, 23.99], [9.971, 0.569, 21.884], [5.736, 7.36, 18.428], [8.836, 7.177, 19.987], [5.238, 9.266, 21.223], [4.397, 3.916, 23.987], [4.905, 3.827, 14.317], [3.328, 4.709, 20.228], [4.855, 4.01, 21.597], [0.557, 9.158, 23.497], [8.528, 2.162, 23.69], [1.809, 2.163, 25.083], [2.954, 7.413, 25.512], [0.613, 5.561, 21.394], [3.366, 9.302, 20.156], [9.639, 3.854, 13.141], [9.9, 3.824, 21.826], [6.934, 5.094, 13.617], [6.762, 1.88, 18.258], [0.318, 4.253, 15.157], [9.061, 2.518, 12.676], [7.154, 3.075, 14.887], [3.501, 2.712, 16.22], [5.539, 1.876, 19.228], [8.436, 6.931, 15.767], [6.324, 4.33, 14.866], [1.927, 3.852, 21.416], [3.333, 1.99, 11.383], [6.172, 5.165, 16.058], [9.135, 1.358, 13.643], [3.825, 9.39, 18.705], [3.303, 0.086, 17.918], [8.869, 6.318, 17.184], [7.316, 8.078, 15.45], [7.445, 3.258, 18.407], [2.538, 4.164, 14.32], [6.656, 7.568, 14.114], [3.478, 1.844, 13.936], [3.566, 3.151, 14.803], [10.17, 3.541, 16.366], [6.103, 0.419, 13.995], [6.295, 8.039, 16.551]]}, "structure_after_r2SCAN": {"cell_angstrom": [10.5, 10.5, 31.0], "elements": "O O Si O O O O O O O Si O O O Si Si O O Si Si O O Si Si O O Si O Si Si O Si Si Si Si Si O Si Si O Si O Si O O O O O Si O O O O O O Si O O O O O O O Si O O Si O O O O O O Hf Hf Hf O O O Hf O O O O O Hf O O O Hf Hf Hf O O O Hf O O O O O Hf O O O O O O O Hf O O O O Hf O Hf O O Hf Hf O O O Hf O O O O O Hf O Hf Hf Hf Hf O Hf O O O Hf O Hf O O O O P O P O O O O P O O O O P O P P O O O O P P O O", "tags": "1010001011010010111101101000001110001111111110101111000010000010000101112211222121112211111212222121121221212212111112122111222222211112111222211111111111111111111111111111", "positions_angstrom": [[8.507, 8.721, 10.342], [10.096, 2.97, 6.41], [1.15, 9.587, 11.618], [10.276, 7.886, 8.533], [8.275, 9.634, 7.89], [0.673, 5.413, 7.652], [8.213, 4.494, 10.7], [6.567, 9.819, 5.745], [1.23, 6.29, 10.082], [1.74, 0.161, 12.645], [7.968, 6.648, 6.759], [8.602, 7.047, 12.457], [10.433, 0.871, 7.955], [6.603, 4.826, 8.751], [7.167, 6.401, 12.855], [10.237, 1.318, 6.4], [7.567, 2.51, 12.345], [9.422, 4.677, 16.867], [6.036, 10.101, 12.57], [2.214, 5.546, 11.149], [8.426, 7.992, 5.903], [5.744, 3.601, 10.971], [6.545, 2.175, 11.092], [3.906, 7.888, 8.309], [3.576, 6.432, 11.49], [9.047, 0.356, 5.776], [1.273, 0.52, 8.786], [5.052, 3.951, 6.93], [8.095, 9.594, 6.277], [8.754, 8.41, 8.842], [7.528, 2.127, 9.774], [3.801, 8.063, 11.352], [3.068, 2.674, 9.975], [2.573, 0.771, 6.246], [4.541, 2.48, 7.38], [5.128, 10.182, 6.41], [2.273, 8.465, 11.655], [2.468, 1.567, 12.621], [8.748, 8.579, 11.915], [1.271, 2.598, 12.785], [6.655, 4.867, 10.415], [4.881, 8.929, 12.264], [0.964, 4.01, 13.521], [2.759, 4.199, 10.395], [4.011, 7.921, 17.978], [2.347, 10.496, 7.681], [5.851, 0.764, 11.404], [4.578, 6.407, 8.16], [8.801, 3.12, 10.046], [1.298, 5.226, 12.464], [6.402, 6.186, 11.392], [9.686, 2.261, 11.157], [7.896, 7.128, 8.328], [5.435, 1.147, 7.092], [3.135, 2.264, 6.584], [9.962, 4.317, 7.372], [7.517, 9.45, 12.442], [4.354, 2.448, 8.987], [2.32, 7.533, 8.07], [6.473, 6.124, 6.402], [8.878, 5.3, 6.649], [1.109, 0.936, 5.565], [4.163, 8.431, 9.81], [0.96, 6.769, 8.546], [9.624, 3.639, 8.819], [4.681, 8.892, 7.295], [5.628, 5.337, 7.553], [1.777, 1.992, 9.282], [3.78, 10.468, 5.486], [10.242, 9.083, 12.207], [10.059, 7.043, 17.736], [1.0, 10.096, 10.072], [6.139, 5.539, 23.484], [7.394, 2.037, 25.066], [7.668, 1.008, 15.16], [6.056, 1.852, 21.335], [8.862, 5.541, 23.671], [6.14, 2.037, 23.484], [6.102, 0.288, 25.44], [6.222, 5.758, 21.371], [6.1, 7.294, 25.44], [2.176, 1.429, 19.828], [0.881, 2.978, 17.283], [5.262, 5.676, 19.534], [0.847, 3.789, 25.432], [9.978, 7.289, 23.959], [9.379, 8.97, 19.75], [10.097, 7.012, 21.691], [10.275, 5.263, 19.673], [2.608, 1.912, 18.037], [8.926, 0.246, 20.366], [7.396, 9.036, 25.066], [8.017, 0.653, 18.575], [3.614, 2.04, 23.68], [6.142, 9.034, 23.482], [9.976, 3.789, 23.958], [0.848, 0.288, 25.433], [7.818, 6.171, 18.075], [8.864, 9.038, 23.672], [7.109, -0.042, 21.186], [4.738, 0.388, 21.872], [4.726, 7.292, 23.97], [9.382, 2.242, 16.032], [8.543, 7.287, 25.489], [3.288, 3.789, 25.492], [5.009, 7.3, 21.886], [6.1, 3.791, 25.441], [6.588, 1.403, 16.811], [8.541, 3.789, 25.484], [2.139, 9.038, 25.066], [3.418, 3.537, 18.568], [0.846, 7.289, 25.433], [6.98, 7.538, 20.236], [7.875, 2.406, 21.084], [8.977, 3.657, 19.985], [8.082, 9.296, 15.271], [0.966, 2.014, 21.313], [0.89, 5.533, 23.476], [8.004, 5.288, 20.812], [2.14, 5.537, 25.064], [7.395, 5.539, 25.065], [2.49, 6.081, 20.401], [5.662, 9.285, 18.981], [10.114, 1.991, 19.776], [9.977, 0.29, 23.96], [3.612, 9.042, 23.68], [3.288, 0.29, 25.495], [3.612, 5.541, 23.678], [0.887, 2.037, 23.478], [8.543, 0.288, 25.487], [4.728, 0.29, 23.971], [10.254, 0.443, 21.854], [5.94, 7.222, 18.439], [9.115, 7.055, 19.964], [5.519, 9.152, 21.214], [4.728, 3.792, 23.969], [4.986, 3.673, 14.22], [3.612, 4.53, 20.188], [5.154, 3.875, 21.572], [0.889, 9.034, 23.478], [8.86, 2.038, 23.672], [2.141, 2.039, 25.064], [3.286, 7.289, 25.493], [0.916, 5.438, 21.368], [3.621, 9.207, 20.169], [9.676, 3.763, 13.11], [10.199, 3.707, 21.785], [6.993, 4.968, 13.567], [7.021, 1.759, 18.261], [0.423, 4.111, 15.101], [9.104, 2.432, 12.634], [7.231, 2.95, 14.842], [3.597, 2.605, 16.138], [5.811, 1.77, 19.235], [8.542, 6.79, 15.696], [6.386, 4.193, 14.815], [2.223, 3.703, 21.391], [3.349, 1.801, 11.302], [6.206, 5.024, 16.003], [9.215, 1.245, 13.556], [4.066, 9.281, 18.715], [3.545, -0.031, 17.908], [9.022, 6.187, 17.116], [7.424, 7.943, 15.42], [7.719, 3.129, 18.383], [2.627, 4.067, 14.228], [6.72, 7.445, 14.096], [3.495, 1.73, 13.867], [3.634, 3.041, 14.725], [10.288, 3.398, 16.318], [6.15, 0.346, 14.0], [6.426, 7.908, 16.532]]}, "run_times": ["melt and quench of 2 cells with the learned potential PET-MAD, 64 runs (172 atoms): 2,562 to 6,478 s each on 4 vCPUs (AMD EPYC, Intel Xeon).", "r²SCAN relaxation, 127 runs (172 atoms): 106 to 929 s each on 16 vCPUs (AMD EPYC, Intel Xeon).", "HSE06 single point, 4 runs (172 atoms): 365 to 768 s each on 16 vCPUs (AMD EPYC, Intel Xeon)."]}